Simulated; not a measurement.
{"formula": "CaNiCu", "space_group": "Imma", "property": "electron–phonon coupling and superconductivity", "method": {"name": "Harmonic phonons and their coupling to the electrons by linear response in r²SCAN, without spin–orbit coupling, and then the isotropic Eliashberg equations, with an assumed μ* of 0.13, the conventional value (arXiv:cond-mat/9604124), which we take at the phonons' root mean square energy", "program": "dft", "known_error": "In our tests on 39 superconductors it gave 0.3 to 5.5 times the measured transition temperature, and typically 1.3 times, on 20 its λ was typically 1.5 times the value inferred from experiment, and a few metals that hardly superconduct, or don't, got transitions of up to 12 K."}, "notes": ["The mesh of phonons stands for a supercell 12 Å wide. The electrons' smearing of 0.4 eV, with which the phonons were calculated, can hide a weak charge-density wave. For the sums over the Fermi surface, the phonons and their coupling were interpolated onto a much denser mesh.", "A transition temperature of zero means that none was found down to 0.1 K."], "caution": "Some of these results are doubtful; see the notes after them.", "values": {"electron_phonon_coupling_lambda": 0.17, "lambda_by_the_element_that_moves": {"Ca": 0.04, "Ni": 0.06, "Cu": 0.06}, "three_lowest_branches_share_of_lambda_percent": 34, "most_strongly_coupled_share_of_the_zone_that_gives_half_of_lambda_percent": 43, "superconducting_temperature_K": 0.0, "superconducting_temperature_at_other_mu_star_K": {"0.10": 0, "0.16": 0}, "superconducting_temperature_anisotropic_K": 0.0, "sommerfeld_coefficient_with_phonon_enhancement_mJ_per_K2_per_mol_of_formula_units": 2.7, "states_of_both_spins_at_fermi_level_per_eV_per_atom": 0.33, "plasma_energy_eV": 3.6, "root_mean_square_fermi_speed_1e6_m_per_s": 0.49, "coupling_weighted_logarithmic_mean_phonon_energy_meV": 15, "coupling_weighted_root_mean_square_phonon_energy_meV": 17, "lambda_times_mean_square_phonon_energy_meV2": 48, "phonon_energy_below_which_half_of_lambda_lies_meV": 16, "highest_phonon_energy_meV": 31}, "structure": {"cell": {"a": 5.072, "b": 5.179, "c": 7.237}, "sites": [["Ca", "4e", 0, 0.25, 0.6269], ["Ni", "4a", 0, 0, 0], ["Cu", "4c", 0.25, 0.25, 0.25]], "relaxed_in": "r²SCAN", "starting_structure": "a calculated one from the Open Quantum Materials Database"}, "ground_state": {"method": "r²SCAN", "program": "dft", "energy_above_hull_meV_per_atom": 7, "magnetic_order": "none"}, "notes_on_the_results": {"notes": ["With an eighth of the points on the mesh for the Fermi surface, λ comes out 1% lower. The full mesh's density of states is within 3% of the converged one. The phonons' own mesh wasn't refined. At q = (0, 0.5, 0.5) and q = (0.5, 0, 0.5) in the reciprocal axes of the cell that is given, where a distortion would double the primitive cell, the phonons are merely interpolated, so an instability there could be missed."]}, "run_times": {"this_property": ["r²SCAN single point, 2 runs (6 atoms): 8 s (5×5×5 k-mesh) and 16 s (10×10×10 k-mesh) on 4 vCPUs (Intel Xeon).", "r²SCAN relaxation (6 atoms, 432 k-points, 2 steps): 14 s on 4 vCPUs (Intel Xeon).", "r²SCAN DFPT electron–phonon coupling with its ground state, Boltzmann resistivity and Eliashberg equations (6 atoms, 432 k-points, 16-point q-mesh, 8,192-point fine k- and q-mesh): 22 min on 60 vCPUs (Intel Xeon).", "Together these used 22 vCPU-hours."]}}